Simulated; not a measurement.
{"material": "amorphous SiO₂/largely crystalline HfO₂ with an oxide layer of 50% Al and 50% Zr", "family": "dipole layers between amorphous silica and largely crystalline hafnia", "design": {"dopant": "Al", "codopant": "Zr", "share": 50}, "added_cations_1e14_per_cm2": {"Al": 3.63, "Zr": 3.63}, "method": "Learned potentials made this structure. NEP89 quenched the two films, and PET-MAD relaxed them, and then, with every mass set to 25 u, melted the middle of the stack at 5000 K, held it at 3200 K for 4.5 ps, cooled it to 1400 K in 9 ps and then to 100 K, and relaxed it. r²SCAN at 500 eV (PAW, Γ point, dipole correction) then relaxed it for up to 12 steps, towards 0.12 eV/Å. Atoms tagged 0 stayed where the potentials put them, and those tagged 2 moved as one body. The undoped stacks' and crystalline oxides' values were calculated beforehand in the DFT code, with the same PAW files. A threshold shift is the vacuum step of a blank, which is the same stack with a layer of HfO₂, less this stack's.", "check_against_measurements": "This method missed its check: for six elements, differences between mean shifts were 0.32 V off, where 0.25 was allowed and predicting no change gives 0.44. That supports a large change's direction, and not its size. The other quantities are unchecked. Measured with Al alone, in other stacks: +40 mV for each 10¹⁴/cm² (Suarez-Segovia et al., IEEE Electron Device Letters), and +0.12 V for 0.56 nm of its oxide (Zheng et al., IEEE Transactions on Electron Devices, 2022). No measured shift was compared for Zr.", "limits": "There is no silicon channel, gate metal or fixed charge, and the layer was put at the interface by hand. The potentials have no explicit long-range electrostatics. PET-MAD's energies favour large dipoles more than r²SCAN's do, so it probably exaggerates differences between layers. The slab's free faces can set its gap. The melt's height is fixed by an assumed volume for each oxide, which the added thickness mostly repeats.", "note": "This is one small glass. Its step scatters from glass to glass by 0.6 to 1.2 V, depending on the layer, so only the mean of many is a prediction. A state's shares are as the DFT code divides it among the atoms, and another division would give other shares.", "zero_of_the_shifts": "The blank only adds HfO₂ to HfO₂, which should shift nothing, yet its vacuum step lies 0.26 ± 0.05 V from that of the stack with no layer, for an unknown cause. So the zero of these shifts is unsure by about that much, and those from the blank were mostly more negative than the measured ones.", "threshold_shift_of_all_cells_V": {"mean": 0.092, "standard_error": 0.076, "cells": 128, "mean_from_the_stack_with_no_layer": 0.357}, "r2SCAN": {"vacuum_step_hafnia_less_silica_eV": -1.444, "slab_gap_eV": 3.973, "highest_filled_state_shares": {"Si": 0.0, "O": 0.94, "Hf": 0.06, "Al": 0.0, "Zr": 0.0}, "lowest_empty_state_shares": {"Si": 0.01, "O": 0.37, "Hf": 0.22, "Al": 0.01, "Zr": 0.39}, "threshold_shift_V": -0.958, "largest_force_left_eV_per_angstrom": 0.108, "dopants": {"Al": {"effective_coordination_number": 3.88, "oxygen_bond_angstrom": 1.759, "share_of_its_oxygens_on_Si": 0.5, "share_of_its_oxygens_on_Hf": 0.25}, "Zr": {"effective_coordination_number": 5.61, "oxygen_bond_angstrom": 2.099, "share_of_its_oxygens_on_Si": 0.42, "share_of_its_oxygens_on_Hf": 0.58}}, "Si_O_Si_bridges": 40, "oxygens_on_one_Si": 16, "O_O_bonds": 0}, "structure_from_the_learned_potentials": {"cell_angstrom": [10.5, 10.5, 29.0], "elements": "Si O O O O O Si Si Si O O Si O O O O Si O Si O O Si Si O O O Si O O Si O O Si Si O Si O Si O O Si Si Si O O O O O Si O O O O O O O O O Si O O O Si O Si O Si O O O Si O Hf Hf Hf O O O O O O O O O O O O Hf Hf Hf O O Hf Hf Hf O Hf Hf O Hf Hf O O O O O Hf O O O Hf Hf O Hf O O O Hf O Hf O O O O O O O O Hf O O O O O O Hf Hf Hf O Hf O O O O Al O O O Al O O O O O Zr O Zr Zr Al O O O O Al O Zr", "tags": "1110001011101001010110000001010001111000110010010101001010110110100101012222112221122111111211222121212111221111211122122111122222122121222111221111111111111111111111", "positions_angstrom": [[8.068, 3.968, 11.018], [8.866, 4.927, 9.965], [5.422, 9.35, 10.393], [1.648, 9.165, 5.757], [3.771, 7.743, 5.379], [7.476, 1.032, 6.02], [5.918, 0.138, 14.831], [8.667, 5.42, 8.434], [8.675, 4.983, 13.886], [2.827, 6.249, 13.61], [6.464, 3.844, 10.769], [5.131, 8.196, 6.166], [9.447, 1.384, 15.315], [7.151, 5.95, 8.314], [3.136, 3.356, 7.323], [0.611, 10.037, 14.372], [9.757, 3.975, 6.411], [8.214, 4.81, 12.37], [4.71, 3.02, 7.295], [3.874, 2.94, 11.108], [2.084, 4.268, 9.512], [0.182, 9.459, 6.373], [2.316, 7.725, 6.076], [6.136, 0.165, 8.043], [9.752, 8.157, 6.036], [8.655, 4.036, 7.6], [6.038, 0.501, 6.483], [1.937, 4.271, 15.132], [9.465, 2.635, 5.606], [2.775, 4.144, 10.979], [4.958, 1.707, 6.357], [1.26, 6.576, 5.656], [10.224, 6.617, 6.221], [4.15, 8.696, 11.186], [9.474, 7.562, 16.832], [5.319, 2.762, 10.404], [8.963, 9.272, 14.986], [5.891, 5.716, 7.325], [1.317, 1.88, 8.624], [0.708, 3.971, 7.128], [6.306, 0.041, 9.723], [4.176, 6.134, 12.7], [0.189, 0.71, 8.783], [9.818, 6.382, 7.793], [9.274, 0.376, 12.657], [0.458, 9.828, 7.949], [9.933, 0.17, 5.658], [5.817, 1.273, 10.662], [9.016, 1.282, 6.374], [8.669, 2.445, 11.101], [6.062, 6.858, 6.151], [10.371, 0.529, 10.345], [9.345, 1.273, 7.994], [4.539, 5.926, 8.216], [3.454, 7.817, 9.996], [2.402, 7.455, 7.686], [3.169, 6.429, 16.216], [9.585, 5.311, 5.483], [2.164, 5.936, 15.038], [3.673, 5.444, 11.326], [4.741, 8.423, 7.737], [4.693, 7.629, 12.31], [9.537, 0.123, 14.244], [5.104, 2.772, 8.839], [8.962, 0.833, 11.118], [5.697, 9.625, 5.66], [1.774, 3.389, 8.193], [1.595, 3.914, 12.014], [5.662, 4.224, 6.725], [8.377, 6.467, 14.424], [3.788, 7.325, 8.493], [7.866, 10.457, 10.26], [4.445, 4.559, 23.181], [7.946, 9.812, 23.199], [6.195, 1.895, 22.084], [7.945, 0.78, 21.806], [2.644, 7.344, 19.982], [7.602, 4.111, 14.812], [6.197, 8.518, 23.568], [4.446, 3.306, 21.596], [7.949, 8.561, 21.613], [8.298, 2.532, 17.632], [5.972, 9.037, 15.234], [6.193, 5.707, 23.613], [6.192, 0.461, 23.62], [2.376, 1.989, 19.889], [6.087, 10.041, 19.666], [2.785, 6.07, 18.385], [4.505, 8.919, 19.553], [6.199, 6.195, 18.325], [6.173, 7.454, 19.983], [4.445, 0.779, 21.799], [9.866, 6.133, 18.293], [0.981, 3.527, 19.467], [4.445, 9.814, 23.196], [0.945, 0.78, 21.799], [0.945, 4.561, 23.186], [7.971, 3.554, 19.467], [4.448, 8.559, 21.612], [4.284, 8.286, 16.26], [7.944, 4.559, 23.184], [3.058, 1.576, 16.11], [2.695, 0.464, 23.617], [4.033, 9.814, 17.548], [4.439, 7.456, 18.107], [4.528, 4.969, 18.071], [2.697, 7.149, 22.093], [9.692, 3.267, 23.559], [9.725, 2.125, 19.83], [2.732, 4.549, 19.764], [4.675, 3.565, 19.576], [0.933, 8.805, 19.504], [9.698, 8.52, 23.569], [7.77, 9.107, 19.378], [9.769, 7.403, 19.824], [9.757, 9.976, 19.675], [7.946, 6.035, 21.801], [9.694, 1.898, 22.088], [6.34, 4.774, 19.781], [9.697, 7.15, 22.094], [2.697, 5.708, 23.614], [9.754, 4.633, 19.737], [6.036, 6.442, 16.064], [8.184, 10.312, 17.752], [4.291, 2.146, 18.206], [2.696, 3.268, 23.552], [0.941, 3.307, 21.602], [9.696, 0.463, 23.621], [2.695, 1.896, 22.082], [7.945, 3.308, 21.599], [0.844, 10.163, 17.574], [9.695, 5.708, 23.614], [0.947, 6.032, 21.8], [0.835, 6.823, 15.11], [0.946, 8.558, 21.612], [0.542, 8.571, 15.978], [0.945, 9.814, 23.195], [6.196, 7.15, 22.092], [6.194, 3.266, 23.553], [9.696, 0.903, 18.167], [6.32, 2.321, 19.974], [7.163, 7.959, 17.774], [4.447, 6.032, 21.795], [2.695, 8.52, 23.566], [4.66, 2.15, 16.524], [2.654, 9.912, 19.687], [2.705, 9.02, 15.239], [7.213, 0.828, 14.199], [5.969, 4.955, 15.076], [1.491, 1.982, 14.137], [1.033, 5.028, 17.93], [1.265, 7.626, 17.84], [3.112, 9.684, 12.021], [8.039, 5.299, 17.958], [2.598, 0.03, 13.792], [0.991, 2.328, 17.544], [7.747, 7.802, 15.789], [7.609, 2.252, 15.756], [1.657, 2.585, 15.862], [10.074, 4.261, 14.075], [4.526, 0.414, 14.092], [5.94, 0.983, 16.257], [5.55, 3.463, 15.887], [1.065, 3.598, 13.568], [5.25, 5.321, 13.559], [2.651, 0.842, 18.208]]}, "structure_after_r2SCAN": {"cell_angstrom": [10.5, 10.5, 29.0], "elements": "Si O O O O O Si Si Si O O Si O O O O Si O Si O O Si Si O O O Si O O Si O O Si Si O Si O Si O O Si Si Si O O O O O Si O O O O O O O O O Si O O O Si O Si O Si O O O Si O Hf Hf Hf O O O O O O O O O O O O Hf Hf Hf O O Hf Hf Hf O Hf Hf O Hf Hf O O O O O Hf O O O Hf Hf O Hf O O O Hf O Hf O O O O O O O O Hf O O O O O O Hf Hf Hf O Hf O O O O Al O O O Al O O O O O Zr O Zr Zr Al O O O O Al O Zr", "tags": "1110001011101001010110000001010001111000110010010101001010110110100101012222112221122111111211222121212111221111211122122111122222122121222111221111111111111111111111", "positions_angstrom": [[8.092, 3.906, 10.978], [8.873, 4.901, 9.95], [5.482, 9.293, 10.358], [1.648, 9.165, 5.757], [3.771, 7.743, 5.379], [7.476, 1.032, 6.02], [6.021, -0.016, 14.719], [8.667, 5.42, 8.434], [8.744, 4.856, 13.85], [2.946, 6.155, 13.492], [6.489, 3.78, 10.761], [5.131, 8.196, 6.166], [9.526, 1.222, 15.292], [7.151, 5.95, 8.314], [3.136, 3.356, 7.323], [0.694, 9.93, 14.286], [9.757, 3.975, 6.411], [8.28, 4.703, 12.341], [4.71, 3.02, 7.295], [3.87, 2.915, 11.095], [2.096, 4.29, 9.48], [0.182, 9.459, 6.373], [2.316, 7.725, 6.076], [6.136, 0.165, 8.043], [9.752, 8.157, 6.036], [8.655, 4.036, 7.6], [6.038, 0.501, 6.483], [2.023, 4.134, 14.979], [9.465, 2.635, 5.606], [2.809, 4.15, 10.928], [4.958, 1.707, 6.357], [1.26, 6.576, 5.656], [10.224, 6.617, 6.221], [4.212, 8.659, 11.159], [9.557, 7.4, 16.691], [5.32, 2.724, 10.399], [9.06, 9.121, 14.864], [5.891, 5.716, 7.325], [1.317, 1.88, 8.624], [0.708, 3.971, 7.128], [6.323, 0.018, 9.708], [4.288, 6.074, 12.58], [0.189, 0.71, 8.783], [9.818, 6.382, 7.793], [9.337, 0.303, 12.608], [0.458, 9.828, 7.949], [9.933, 0.17, 5.658], [5.797, 1.227, 10.655], [9.016, 1.282, 6.374], [8.71, 2.393, 11.059], [6.062, 6.858, 6.151], [10.402, 0.486, 10.335], [9.345, 1.273, 7.994], [4.539, 5.926, 8.216], [3.458, 7.809, 9.992], [2.402, 7.455, 7.686], [3.246, 6.268, 16.073], [9.585, 5.311, 5.483], [2.251, 5.798, 14.888], [3.765, 5.42, 11.199], [4.741, 8.423, 7.737], [4.797, 7.58, 12.248], [9.62, -0.0, 14.176], [5.104, 2.772, 8.839], [8.991, 0.783, 11.092], [5.697, 9.625, 5.66], [1.774, 3.389, 8.193], [1.609, 3.98, 11.946], [5.662, 4.224, 6.725], [8.5, 6.355, 14.338], [3.788, 7.325, 8.493], [7.882, 10.435, 10.238], [4.496, 4.372, 22.994], [7.996, 9.625, 23.012], [6.246, 1.708, 21.898], [7.996, 0.593, 21.62], [2.703, 7.175, 19.807], [7.65, 4.017, 14.767], [6.248, 8.33, 23.382], [4.497, 3.119, 21.409], [8.0, 8.374, 21.427], [8.333, 2.356, 17.483], [6.056, 8.891, 15.117], [6.244, 5.52, 23.427], [6.243, 0.274, 23.434], [2.464, 1.824, 19.713], [6.15, 9.857, 19.509], [2.84, 5.906, 18.219], [4.56, 8.755, 19.385], [6.248, 6.013, 18.165], [6.221, 7.274, 19.813], [4.496, 0.592, 21.612], [9.903, 5.943, 18.125], [1.038, 3.357, 19.291], [4.495, 9.626, 23.009], [0.996, 0.593, 21.613], [0.996, 4.374, 23.0], [8.014, 3.384, 19.299], [4.498, 8.372, 21.426], [4.355, 8.128, 16.105], [7.994, 4.372, 22.998], [3.058, 1.338, 15.859], [2.746, 0.276, 23.43], [4.1, 9.666, 17.38], [4.505, 7.298, 17.941], [4.581, 4.801, 17.896], [2.748, 6.962, 21.907], [9.742, 3.08, 23.373], [9.782, 1.944, 19.646], [2.78, 4.386, 19.593], [4.71, 3.372, 19.381], [0.986, 8.637, 19.33], [9.749, 8.333, 23.383], [7.832, 8.926, 19.224], [9.828, 7.226, 19.645], [9.815, 9.806, 19.498], [7.996, 5.848, 21.614], [9.745, 1.711, 21.902], [6.376, 4.59, 19.614], [9.747, 6.963, 21.908], [2.748, 5.521, 23.427], [9.809, 4.457, 19.573], [6.09, 6.292, 15.918], [8.222, 10.118, 17.579], [4.276, 2.029, 17.938], [2.747, 3.081, 23.365], [0.991, 3.12, 21.416], [9.747, 0.276, 23.434], [2.746, 1.709, 21.896], [7.995, 3.12, 21.412], [0.898, 10.0, 17.407], [9.746, 5.521, 23.428], [0.998, 5.845, 21.613], [0.913, 6.666, 14.951], [0.996, 8.371, 21.426], [0.613, 8.408, 15.829], [0.996, 9.627, 23.008], [6.247, 6.963, 21.906], [6.245, 3.078, 23.367], [9.727, 0.718, 17.974], [6.352, 2.137, 19.769], [7.257, 7.756, 17.642], [4.497, 5.845, 21.609], [2.746, 8.333, 23.38], [4.67, 1.949, 16.266], [2.702, 9.747, 19.515], [2.779, 8.872, 15.108], [7.324, 0.675, 14.104], [5.997, 4.808, 14.932], [1.504, 1.879, 13.973], [1.082, 4.866, 17.762], [1.361, 7.475, 17.665], [3.189, 9.64, 11.987], [8.087, 5.099, 17.794], [2.674, -0.033, 13.76], [1.078, 2.174, 17.38], [7.824, 7.672, 15.67], [7.661, 2.122, 15.621], [1.688, 2.442, 15.7], [10.105, 4.067, 14.058], [4.643, 0.297, 13.981], [6.019, 0.836, 16.141], [5.526, 3.272, 15.611], [1.094, 3.5, 13.45], [5.37, 5.233, 13.395], [2.703, 0.659, 18.035]]}, "run_times": ["melt and quench of 2 cells with the learned potential PET-MAD, 64 runs (166 atoms): 2,160 to 4,729 s each on 4 vCPUs (Intel Xeon).", "r²SCAN relaxation, 128 runs (166 atoms): 83 to 837 s each on 16 vCPUs (AMD EPYC, Intel Xeon).", "HSE06 single point, 4 runs (166 atoms): 379 to 714 s each on 16 vCPUs (AMD EPYC, Intel Xeon)."]}